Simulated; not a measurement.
{"formula": "Sr3Ag3Zn", "space_group": "C2/m", "property": "electric field gradients and quadrupole couplings", "method": {"name": "r²SCAN", "program": "dft", "known_error": "In our tests on 74 crystals, 83 quadrupole couplings of various elements lay typically 10% from the measured ones, and within 25% four times in five, though small ones can be far off."}, "notes": ["The gradients are for atoms at rest. Vzz is the tensor's principal value of largest size. A coupling is the size of eQVzz/h, for the isotope's tabulated quadrupole moment Q (Stone, IAEA, INDC(NDS)-0833, 2021). A site's number counts its element's sites in the structure's order."], "caution": "Some of these results are doubtful; see the notes after them.", "structure": {"cell": {"a": 11.666, "b": 4.581, "c": 16.093, "beta": 110.61}, "sites": [["Sr", "4i", 0.0432, 0, 0.3909], ["Sr", "4i", 0.1019, 0, 0.9213], ["Sr", "4i", 0.2542, 0, 0.236], ["Ag", "4i", 0.3629, 0, 0.4572], ["Ag", "4i", 0.3935, 0, 0.9208], ["Ag", "4i", 0.4472, 0, 0.76], ["Zn", "4i", 0.2504, 0, 0.6021]], "relaxed_in": "r²SCAN", "starting_structure": "a calculated one from the Alexandria database"}, "values": {"sites": {"Sr1": {"Vzz_1e21_V_per_m2": 1.77, "asymmetry": 0.31, "isotope": "87Sr", "quadrupole_coupling_size_MHz": 13.0, "highest_NQR_line_MHz": 2.16}, "Sr2": {"Vzz_1e21_V_per_m2": 1.19, "asymmetry": 0.6, "isotope": "87Sr", "quadrupole_coupling_size_MHz": 8.79, "highest_NQR_line_MHz": 1.42}, "Sr3": {"Vzz_1e21_V_per_m2": 1.51, "asymmetry": 0.72, "isotope": "87Sr", "quadrupole_coupling_size_MHz": 11.1, "highest_NQR_line_MHz": 1.78}, "Ag1": {"Vzz_1e21_V_per_m2": 4.52, "asymmetry": 0.18}, "Ag2": {"Vzz_1e21_V_per_m2": -4.61, "asymmetry": 0.89}, "Ag3": {"Vzz_1e21_V_per_m2": -5.92, "asymmetry": 0.67}, "Zn": {"Vzz_1e21_V_per_m2": 2.38, "asymmetry": 0.04, "Vzz_axis": "at 85° to its shortest bond (to Ag)", "isotope": "67Zn", "quadrupole_coupling_size_MHz": 7.01, "highest_NQR_line_MHz": 2.1}}}, "ground_state": {"method": "r²SCAN", "program": "dft", "energy_above_hull_meV_per_atom": 7, "magnetic_order": "none"}, "notes_on_the_results": {"notes": ["At Sr1, Sr2, Sr3, Ag1, Ag2 and Ag3, a coarser mesh of k-points may change the gradient by up to a quarter, or by 0.04 × 10²¹ V/m² where it is small.", "Where the asymmetry is near 1, Vzz's sign and axis say little."]}, "run_times": {"this_property": ["r²SCAN single point with electric field gradients, 2 runs (14 atoms): 20 s (225 k-points) and 37 s (540 k-points) on 16 vCPUs (AMD EPYC)."]}}